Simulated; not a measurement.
{"formula": "NaLi3Np2S6", "space_group": "C2/m", "property": "band gap", "method": {"name": "HSE06, without phonons or spin–orbit coupling", "program": "dft", "known_error": "We have no test on such magnets, and in our tests on four magnetic dioxides of actinides HSE06 missed the measured gap by 0.3 eV on average."}, "notes": ["Whether the gap is direct is judged in the zone of the magnetic cell, which is twice as large as the crystal's primitive cell and folds its bands.", "Spin–orbit coupling, which is left out, splits a partly filled f shell, and may change this gap markedly.", "The remaining notes are on the crystal's structure and ground state.", "A partly filled 5f shell has several states in r²SCAN, and a calculation can end in one that is up to 0.1 eV per atom above the lowest, with another gap and another ranking of the magnetic orders.", "The ground state's moments on neptunium are the spins alone, without the orbital moments that spin–orbit coupling brings. The real moments on neptunium, and their order, may be quite different, or they may vanish.", "r²SCAN puts the filled 5f levels of neptunium too high and the empty ones too low, so the real gap may be much wider than r²SCAN's.", "r²SCAN can choose the wrong magnetic order, or give one to a crystal that really has none."], "structure": {"cell": {"a": 16.39, "b": 3.972, "c": 7.802, "beta": 101.75}, "sites": [["Na", "2a", 0, 0, 0], ["Li", "2c", 0, 0, 0.5], ["Li", "4i", 0.3403, 0, 0.1604], ["Np", "4i", 0.3406, 0, 0.6783], ["S", "4i", 0.1689, 0, 0.5723], ["S", "4i", 0.1747, 0, 0.0949], ["S", "4i", 0.4991, 0, 0.7358]], "relaxed_in": "r²SCAN", "starting_structure": "a calculated one from the Alexandria database"}, "values": {"band_gap_eV": 2.1, "gap_type": "direct", "least_direct_gap_eV": 2.1, "band_gap_with_spin_orbit_eV": null}, "ground_state": {"method": "r²SCAN", "program": "dft", "energy_above_hull_meV_per_atom": 43, "band_gap_eV": 1.0, "band_gap_with_spin_orbit_eV": 0.88, "magnetic_order": "antiferromagnetic"}, "notes_on_the_results": {"notes": ["HSE06 with spin–orbit coupling isn't set up here for magnets. The change that the coupling makes in r²SCAN would leave a gap of 1.98 eV, but what it does to this partly filled shell there needn't hold in HSE06."]}, "run_times": {"this_property": ["HSE06 single point with band energies, 2 runs (24 atoms, 18 k-points, bands at 7 k-points, spin-polarised): 37 to 38 min each on 16 vCPUs (Intel Xeon).", "PBEsol+U single point, with its SCF unconverged (24 atoms, 8 k-points, spin-polarised): 66 s on 4 vCPUs (Intel Xeon).", "PBEsol+U single point, 2 runs (24 atoms, 8 k-points, spin-polarised): 13 s to 4.1 min each on 4 vCPUs (Intel Xeon).", "PBEsol+U search for the lowest filling of the orbitals (24 atoms, 8 k-points, spin-polarised, light settings): 5.5 min on 4 vCPUs (Intel Xeon).", "Together these used 21 vCPU-hours."]}}